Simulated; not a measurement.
{"formula": "C16H12F4N2", "space_group": "P2_1/c", "property": "Bader charges", "method": {"name": "r²SCAN+rVV10, with Bader's analysis of the density", "program": "our DFT code", "known_error": "In our tests on over 100 crystals, our DFT code's and VASP's mean charges of an element differed by 0.01 e in the median, and by about 0.3 e at most, in perchlorates, where our DFT code's match a calculation with all the electrons."}, "notes": ["Sites are numbered by element in the order of the structure's list, and are given only where an element's atoms differ by 0.05 e or more.", "A Bader charge is not an oxidation state: in a salt it's usually smaller, and in an alloy it also counts how the atoms share the space.", "Our own script averages the atoms' charges, and gives any maximum of the density on a bond between two like atoms of a non-metal or metalloid to those atoms.", "The remaining notes are on the crystal's structure and ground state.", "In a crystal of molecules, the gap in r²SCAN+rVV10 was typically 35 to 45% narrower than by G₀W₀ in our tests."], "values": {"mean_charges_e": {"C": 0.28, "H": 0.07, "N": -1.23, "F": -0.69}, "charges_of_unlike_sites_e": {"C1": 0.38, "C2": 0.77, "C3": 0.49, "C4": 0.05, "C5": 0.01, "C6": 0.48, "C7": -0.01, "C8": 0.03, "H1": 0.03, "H2": 0.06, "H3": 0.02, "H4": 0.15, "H5": 0.06, "H6": 0.08}, "mean_basin_volumes_Å3": {"C": 9.4, "H": 6.5, "N": 15.1, "F": 15.6}}, "structure": {"cell": {"a": 7.047, "b": 10.424, "c": 10.005, "beta": 118.28}, "sites": [["C", "4e", 0.1096, 0.0237, 0.0609], ["C", "4e", 0.1947, 0.0422, 0.3133], ["C", "4e", 0.2232, 0.6235, 0.0094], ["C", "4e", 0.2429, 0.0014, 0.4656], ["C", "4e", 0.2613, 0.6556, 0.154], ["C", "4e", 0.3088, 0.0928, 0.5815], ["C", "4e", 0.3224, 0.559, 0.2623], ["C", "4e", 0.3464, 0.0669, 0.7272], ["H", "4e", 0.1112, 0.1287, 0.0646], ["H", "4e", 0.189, 0.1465, 0.297], ["H", "4e", 0.2316, 0.5072, 0.5293], ["H", "4e", 0.2384, 0.7539, 0.1799], ["H", "4e", 0.3521, 0.5834, 0.3758], ["H", "4e", 0.3962, 0.1435, 0.8102], ["N", "4e", 0.1597, 0.5344, 0.705], ["F", "4e", 0.1608, 0.7178, 0.9056], ["F", "4e", 0.3402, 0.2136, 0.5481]], "relaxed_in": "r²SCAN+rVV10", "starting_structure": "a measured one from the Crystallography Open Database"}, "ground_state": {"method": "r²SCAN+rVV10", "program": "our DFT code", "energy_above_hull_meV_per_atom": 349, "magnetic_order": "none"}, "notes_on_the_results": {"notes": ["The remaining notes are on the crystal's structure and ground state.", "Its volume ends 6% smaller than in the measured structure from which it began. The calculation leaves out thermal and zero-point expansion."]}, "run_times": {"this_property": ["Our DFT code, r²SCAN+rVV10 single point with Bader charges (68 atoms, 60 k-points): 29 s on 16 vCPUs (Intel Xeon)."]}}